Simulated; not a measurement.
{"formula": "MnCr2S4", "space_group": "Fd-3m", "property": "surface energy and band edges", "of": {"face": "(1 1 1)", "terminations": ["Mn, with 3 S at 0.79 Å beneath it as cut", "Cr, with Mn at 0.74 Å beneath it as cut"]}, "method": {"name": "r²SCAN on a slab", "program": "dft"}, "notes": ["The cut breaks 6.8 Cr–S (2.41 Å) and 4.5 Mn–S (2.38 Å) bonds per nm², for the two new faces together.", "The slab's two sides differ, so its energy and stress are their means, and any pair of numbers is in the order of the terminations.", "The slab is bare and stoichiometric. A learned potential (PET-OMat) chose its cut.", "The remaining notes are on the crystal's structure and ground state.", "r²SCAN can choose the wrong magnetic order, or give one to a crystal that really has none."], "caution": "Some of these results are doubtful; see the notes after them.", "structure": {"origin_choice": 2, "cell": {"a": 10.104}, "sites": [["Mn", "8a", 0.125, 0.125, 0.125], ["Cr", "16d", 0.5, 0.5, 0.5], ["S", "32e", 0.2612, 0.2612, 0.2612]], "relaxed_in": "r²SCAN", "starting_structure": "a measured one from the Crystallography Open Database", "slab": {"atoms": 42, "thickness_A": 17.5, "surface_cell": {"a": 7.14, "b": 7.14, "gamma": 120.0}}}, "values": {"mean_surface_energy_J_per_m2": null, "ionisation_energy_eV": null, "electron_affinity_eV": null}, "ground_state": {"method": "r²SCAN", "program": "dft", "energy_above_hull_meV_per_atom": 0, "magnetic_order": "ferrimagnetic"}, "notes_on_the_results": {"notes": ["As cut, the slab has an electric field inside, from a polar cut or from charge that passes between its sides, and it wasn't relaxed. Another termination of this face needn't have one. Such a field tilts a slab's levels, and makes its energy depend on its thickness. So its figures are unreliable, and none is given as a value.", "The remaining notes are on the crystal's structure and ground state.", "Without a U, the gap in r²SCAN of a compound with moments on an open d shell can be several times too narrow."], "on_the_method": {"known_error": "None applies, since it gives no value."}}, "run_times": {"this_property": ["The learned potential PET-OMat, first guess at the structure, which DFT may not use (14 atoms): 7 s on 4 vCPUs (Intel Xeon).", "The learned potential PET-OMat, screening and relaxations of candidate slabs, 4 runs: from 1.8 min (at most 96 atoms, 1 face) to 5.6 min (at most 96 atoms, 7 faces) on 16 vCPUs (AMD EPYC), summing to 13 min.", "r²SCAN single point, 24 runs (spin-polarised): from 26 s (42 atoms, 9 k-points, cell with vacuum) to 8.1 min (70 atoms, 48 k-points, cell with vacuum) on 16 vCPUs (AMD EPYC), summing to 64 min.", "r²SCAN single point, 5 runs (spin-polarised): from 22 s (14 atoms, 45 k-points) to 68 s (14 atoms, 120 k-points) on 4 vCPUs (AMD EPYC), summing to 3.4 min.", "r²SCAN single point (84 atoms, 40 k-points, spin-polarised, cell with vacuum): 4.7 min on 32 vCPUs (AMD EPYC).", "r²SCAN relaxation in a fixed cell, 10 runs (spin-polarised, cell with vacuum): from 63 s (42 atoms, 6 k-points, 5 steps) to 8.9 min (84 atoms, 18 k-points, 7 steps) on 16 vCPUs (AMD EPYC), summing to 41 min.", "r²SCAN single point with band energies, 2 runs (bands at 14 k-points, spin-polarised, cell with vacuum): 3.7 min (70 atoms, 12 k-points) and 11 min (112 atoms, 8 k-points) on 16 vCPUs (AMD EPYC).", "r²SCAN single point with band energies (14 atoms, 3×3×3 k-mesh, bands at 1 k-point, spin-polarised): 8 s on 4 vCPUs (AMD EPYC).", "HSE06 single point with band energies (14 atoms, 3×3×3 k-mesh, bands at 3 k-points, spin-polarised): 69 s on 16 vCPUs (AMD EPYC).", "HSE06 single point, 2 runs (6 k-points, spin-polarised, cell with vacuum): 1.8 h (56 atoms) and 4.6 h (84 atoms) on 32 vCPUs.", "HSE06 single point, 2 runs (42 atoms, 6 k-points, spin-polarised, cell with vacuum): 68 to 76 min each on 16 vCPUs (AMD EPYC).", "Together these used 282 vCPU-hours.", "These runs were for 6 cuts of its faces together."]}}